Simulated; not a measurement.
{"material": "amorphous SiO₂/largely crystalline HfO₂ with an oxide layer of 75% La and 25% Al", "family": "dipole layers between amorphous silica and largely crystalline hafnia", "design": {"dopant": "La", "codopant": "Al", "share": 25}, "added_cations_1e14_per_cm2": {"Al": 1.81, "La": 5.44}, "method": "Learned potentials made this structure. NEP89 quenched the two films, and PET-MAD relaxed them, and then, with every mass set to 25 u, melted the middle of the stack at 5000 K, held it at 3200 K for 4.5 ps, cooled it to 1400 K in 9 ps and then to 100 K, and relaxed it. r²SCAN at 500 eV (PAW, Γ point, dipole correction) then relaxed it for up to 12 steps, towards 0.12 eV/Å. Atoms tagged 0 stayed where the potentials put them, and those tagged 2 moved as one body. The undoped stacks' and crystalline oxides' values were calculated beforehand in the DFT code, with the same PAW files. A threshold shift is the vacuum step of a blank, which is the same stack with a layer of HfO₂, less this stack's.", "check_against_measurements": "This method missed its check: for six elements, differences between mean shifts were 0.32 V off, where 0.25 was allowed and predicting no change gives 0.44. That supports a large change's direction, and not its size. The other quantities are unchecked. Measured with Al alone, in other stacks: +40 mV for each 10¹⁴/cm² (Suarez-Segovia et al., IEEE Electron Device Letters), and +0.12 V for 0.56 nm of its oxide (Zheng et al., IEEE Transactions on Electron Devices, 2022).", "limits": "There is no silicon channel, gate metal or fixed charge, and the layer was put at the interface by hand. The potentials have no explicit long-range electrostatics. PET-MAD's energies favour large dipoles more than r²SCAN's do, so it probably exaggerates differences between layers. The slab's free faces can set its gap. The melt's height is fixed by an assumed volume for each oxide, which the added thickness mostly repeats.", "note": "This is one small glass. Its step scatters from glass to glass by 0.6 to 1.2 V, depending on the layer, so only the mean of many is a prediction. A state's shares are as the DFT code divides it among the atoms, and another division would give other shares.", "zero_of_the_shifts": "The blank only adds HfO₂ to HfO₂, which should shift nothing, yet its vacuum step lies 0.26 ± 0.05 V from that of the stack with no layer, for an unknown cause. So the zero of these shifts is unsure by about that much, and those from the blank were mostly more negative than the measured ones.", "threshold_shift_of_all_cells_V": {"mean": -0.486, "standard_error": 0.073, "cells": 128, "mean_from_the_stack_with_no_layer": -0.221}, "r2SCAN": {"vacuum_step_hafnia_less_silica_eV": -0.637, "slab_gap_eV": 4.17, "highest_filled_state_shares": {"Si": 0.0, "O": 0.96, "Hf": 0.04, "Al": 0.0, "La": 0.0}, "lowest_empty_state_shares": {"Si": 0.01, "O": 0.41, "Hf": 0.46, "Al": 0.0, "La": 0.13}, "threshold_shift_V": -0.889, "largest_force_left_eV_per_angstrom": 0.085, "dopants": {"Al": {"effective_coordination_number": 3.95, "oxygen_bond_angstrom": 1.759, "share_of_its_oxygens_on_Si": 0.38, "share_of_its_oxygens_on_Hf": 0.62}, "La": {"effective_coordination_number": 5.77, "oxygen_bond_angstrom": 2.466, "share_of_its_oxygens_on_Si": 0.43, "share_of_its_oxygens_on_Hf": 0.6}}, "Si_O_Si_bridges": 41, "oxygens_on_one_Si": 14, "O_O_bonds": 0}, "structure_from_the_learned_potentials": {"cell_angstrom": [10.5, 10.5, 29.0], "elements": "Si Si O O Si O Si O Si Si O O O O O O Si O O Si O O Si O O O O O Si O O O O Si O O Si Si O O Si O Si Si O O Si Si O O O O O O Si O O O O O O O Si O O Si O Si Si O O Si O O O Hf Hf O Hf Hf O Hf Hf O O O O O O Hf O O O O O O O O O Hf Hf O O O Hf Hf O O O Hf O O O O Hf O Hf O O Hf Hf O Hf Hf Hf Hf O O O O O Hf O Hf O O O O O Hf O O O Hf O O Al La O La O Al O O O La O O La O O La La O", "tags": "10101111000111100010000110110000000110011110001110101001110001100001000111221222111212212211122122212112111212222121112212112121112222112121112211111111111111111111", "positions_angstrom": [[10.203, 3.26, 11.98], [3.743, 7.962, 6.16], [3.347, 6.394, 13.507], [6.683, 7.696, 8.055], [2.488, 6.55, 14.894], [1.787, 7.92, 9.68], [6.396, 0.146, 17.009], [2.673, 5.563, 9.142], [7.82, 4.75, 7.213], [2.595, 2.684, 7.489], [5.491, 1.182, 6.326], [7.31, 2.997, 14.04], [5.729, 10.067, 10.553], [6.817, 9.168, 16.592], [7.375, 0.728, 12.296], [7.615, 5.301, 8.731], [2.109, 6.927, 8.469], [10.08, 1.79, 8.326], [5.942, 6.754, 10.457], [6.416, 6.373, 8.939], [4.412, 10.348, 8.288], [3.906, 3.559, 7.808], [4.159, 0.345, 6.752], [0.248, 2.761, 13.411], [6.928, 0.551, 18.481], [9.396, 4.462, 7.049], [3.513, 2.942, 12.622], [2.175, 9.503, 11.933], [6.806, 7.455, 6.443], [1.114, 6.364, 7.337], [6.284, 1.548, 8.823], [2.072, 2.208, 8.925], [2.573, 7.153, 5.308], [4.028, 4.717, 8.929], [5.128, 5.672, 8.276], [0.44, 2.185, 10.922], [9.171, 8.508, 9.69], [6.64, 1.864, 7.257], [7.368, 5.939, 6.187], [4.415, 4.155, 10.383], [1.327, 9.164, 10.612], [0.886, 6.443, 14.82], [7.193, 10.017, 11.245], [9.496, 8.738, 6.515], [3.752, 9.564, 5.86], [1.523, 3.654, 6.816], [7.368, 2.366, 12.562], [0.724, 1.537, 9.469], [5.997, 2.937, 11.883], [0.493, 5.216, 5.12], [8.618, 2.939, 11.754], [6.892, 3.44, 6.98], [4.179, 1.531, 10.447], [9.544, 8.254, 8.076], [1.056, 6.641, 5.745], [8.395, 7.216, 10.315], [8.254, 9.84, 10.011], [1.063, 10.468, 9.662], [3.296, 7.754, 7.724], [2.926, 1.389, 6.599], [8.011, 1.134, 6.86], [10.454, 4.814, 11.759], [4.454, 2.853, 11.348], [10.473, 7.84, 5.563], [5.292, 7.533, 5.827], [9.605, 1.288, 6.832], [10.063, 10.273, 6.45], [5.129, 0.631, 9.501], [0.107, 3.94, 6.112], [7.954, 8.522, 5.973], [10.096, 2.412, 5.723], [7.194, 7.12, 11.424], [0.878, 1.967, 20.228], [4.785, 0.265, 17.43], [2.084, 3.831, 22.063], [8.803, 0.33, 23.445], [1.853, 0.235, 19.479], [4.802, 7.336, 21.87], [3.557, 0.332, 23.454], [6.218, 2.082, 22.344], [10.424, 0.476, 18.16], [3.493, 7.427, 19.753], [3.765, 3.655, 19.965], [10.054, 3.834, 21.859], [8.695, 2.538, 19.722], [10.053, 0.333, 21.863], [4.853, 2.086, 23.821], [6.28, 9.16, 20.246], [4.802, 0.336, 21.867], [0.97, 5.582, 22.345], [7.52, 3.628, 17.172], [3.088, 5.522, 15.981], [2.723, 2.251, 16.11], [10.051, 7.334, 21.86], [2.083, 7.334, 22.065], [5.979, 2.197, 20.26], [10.101, 2.085, 23.819], [7.661, 9.083, 23.869], [7.66, 5.578, 23.874], [5.1, 0.335, 19.675], [6.217, 9.082, 22.347], [5.211, 3.748, 15.583], [7.409, 6.545, 17.428], [2.41, 2.083, 23.88], [7.412, 7.517, 15.64], [9.042, 5.152, 17.022], [5.012, 7.415, 18.586], [2.411, 9.083, 23.879], [2.33, 3.712, 18.5], [3.555, 7.332, 23.456], [7.332, 0.332, 22.053], [4.803, 3.84, 21.869], [2.082, 0.332, 22.066], [3.472, 9.532, 19.885], [0.97, 2.082, 22.348], [5.013, 3.824, 18.406], [3.602, 3.909, 16.916], [2.181, 0.158, 17.442], [10.102, 9.079, 23.819], [8.806, 7.329, 23.446], [10.402, 3.671, 19.559], [7.659, 2.08, 23.868], [0.746, 1.663, 16.8], [6.864, 7.257, 19.266], [0.969, 9.082, 22.348], [0.047, 7.26, 19.476], [7.333, 3.832, 22.054], [3.437, 1.566, 19.751], [6.673, 1.198, 15.869], [10.349, 3.487, 17.392], [7.329, 7.33, 22.061], [3.555, 3.832, 23.456], [10.101, 5.58, 23.816], [8.806, 3.83, 23.444], [0.647, 5.484, 20.236], [8.402, 5.635, 15.181], [4.852, 5.583, 23.831], [10.297, 8.634, 10.885], [2.409, 5.583, 23.876], [7.121, 3.699, 19.21], [0.671, 9.209, 20.251], [6.483, 5.483, 20.182], [4.854, 9.085, 23.825], [6.215, 5.58, 22.352], [8.814, 4.992, 19.089], [2.702, 8.129, 15.296], [6.759, 2.902, 15.727], [8.811, 0.06, 19.809], [3.633, 0.111, 14.644], [1.91, 1.278, 13.306], [5.804, 7.243, 14.497], [3.47, 0.586, 16.306], [1.863, 7.608, 18.643], [3.401, 5.539, 20.285], [10.174, 6.77, 17.503], [0.513, 8.636, 16.207], [7.389, 6.024, 12.541], [0.536, 0.555, 15.253], [9.737, 6.324, 13.261], [9.117, 8.228, 14.904], [8.713, 8.176, 19.382], [5.353, 5.05, 13.672], [4.162, 8.697, 13.547], [7.077, 8.618, 12.1]]}, "structure_after_r2SCAN": {"cell_angstrom": [10.5, 10.5, 29.0], "elements": "Si Si O O Si O Si O Si Si O O O O O O Si O O Si O O Si O O O O O Si O O O O Si O O Si Si O O Si O Si Si O O Si Si O O O O O O Si O O O O O O O Si O O Si O Si Si O O Si O O O Hf Hf O Hf Hf O Hf Hf O O O O O O Hf O O O O O O O O O Hf Hf O O O Hf Hf O O O Hf O O O O Hf O Hf O O Hf Hf O Hf Hf Hf Hf O O O O O Hf O Hf O O O O O Hf O O O Hf O O Al La O La O Al O O O La O O La O O La La O", "tags": "10101111000111100010000110110000000110011110001110101001110001100001000111221222111212212211122122212112111212222121112212112121112222112121112211111111111111111111", "positions_angstrom": [[10.29, 3.065, 11.685], [3.743, 7.962, 6.16], [3.556, 6.211, 13.138], [6.683, 7.696, 8.055], [2.764, 6.266, 14.57], [1.708, 7.818, 9.716], [6.568, -0.32, 16.706], [2.685, 5.561, 9.131], [7.82, 4.75, 7.213], [2.595, 2.684, 7.489], [5.491, 1.182, 6.326], [7.532, 2.749, 13.861], [5.663, 10.018, 10.566], [7.201, 8.73, 16.498], [7.458, 0.594, 12.173], [7.615, 5.301, 8.731], [2.109, 6.927, 8.469], [10.08, 1.79, 8.326], [6.057, 6.734, 10.475], [6.416, 6.373, 8.939], [4.412, 10.348, 8.288], [3.906, 3.559, 7.808], [4.159, 0.345, 6.752], [0.297, 2.873, 13.206], [6.984, 0.22, 18.173], [9.396, 4.462, 7.049], [3.641, 2.945, 12.61], [2.259, 9.578, 11.735], [6.806, 7.455, 6.443], [1.114, 6.364, 7.337], [6.284, 1.548, 8.823], [2.072, 2.208, 8.925], [2.573, 7.153, 5.308], [4.028, 4.717, 8.929], [5.128, 5.672, 8.276], [0.5, 1.78, 10.895], [9.189, 8.515, 9.664], [6.64, 1.864, 7.257], [7.368, 5.939, 6.187], [4.471, 4.146, 10.361], [1.362, 9.203, 10.468], [1.175, 6.035, 14.586], [7.163, 9.892, 11.167], [9.496, 8.738, 6.515], [3.752, 9.564, 5.86], [1.523, 3.654, 6.816], [7.482, 2.217, 12.36], [0.783, 1.387, 9.355], [6.094, 2.833, 11.754], [0.493, 5.216, 5.12], [8.693, 2.774, 11.487], [6.892, 3.44, 6.98], [4.162, 1.519, 10.422], [9.544, 8.254, 8.076], [1.056, 6.641, 5.745], [8.585, 7.17, 10.348], [8.112, 9.726, 9.862], [1.237, 10.343, 9.298], [3.296, 7.754, 7.724], [2.926, 1.389, 6.599], [8.011, 1.134, 6.86], [10.57, 4.551, 11.223], [4.522, 2.832, 11.3], [10.473, 7.84, 5.563], [5.292, 7.533, 5.827], [9.605, 1.288, 6.832], [10.063, 10.273, 6.45], [5.129, 0.617, 9.501], [0.107, 3.94, 6.112], [7.954, 8.522, 5.973], [10.096, 2.412, 5.723], [7.362, 7.018, 11.416], [0.949, 1.453, 19.856], [4.932, -0.312, 17.022], [2.138, 3.298, 21.708], [8.857, -0.203, 23.09], [1.937, -0.298, 19.143], [4.856, 6.802, 21.514], [3.61, -0.201, 23.099], [6.271, 1.548, 21.989], [10.534, -0.094, 17.786], [3.549, 6.902, 19.39], [3.806, 3.136, 19.601], [10.108, 3.301, 21.504], [8.735, 2.005, 19.436], [10.107, -0.2, 21.508], [4.906, 1.552, 23.466], [6.354, 8.66, 19.873], [4.856, -0.197, 21.512], [1.024, 5.049, 21.99], [7.599, 3.102, 16.902], [3.517, 5.162, 15.502], [2.839, 1.83, 15.766], [10.105, 6.8, 21.504], [2.137, 6.801, 21.709], [5.989, 1.695, 19.936], [10.155, 1.552, 23.464], [7.715, 8.55, 23.513], [7.714, 5.045, 23.518], [5.168, -0.176, 19.327], [6.271, 8.549, 21.992], [5.331, 3.176, 15.316], [7.452, 6.042, 17.126], [2.464, 1.549, 23.525], [7.615, 7.122, 15.38], [9.071, 4.66, 16.772], [5.067, 6.885, 18.237], [2.465, 8.55, 23.524], [2.44, 3.206, 18.088], [3.609, 6.799, 23.101], [7.386, -0.201, 21.698], [4.856, 3.306, 21.514], [2.136, -0.201, 21.711], [3.546, 9.002, 19.53], [1.024, 1.549, 21.993], [5.085, 3.322, 18.07], [3.739, 3.496, 16.55], [2.328, -0.274, 17.11], [10.156, 8.545, 23.464], [8.86, 6.795, 23.09], [10.401, 3.155, 19.29], [7.713, 1.546, 23.513], [0.88, 1.257, 16.57], [6.917, 6.743, 18.942], [1.023, 8.548, 21.992], [0.108, 6.742, 19.14], [7.387, 3.299, 21.699], [3.503, 1.037, 19.385], [6.857, 0.671, 15.503], [10.399, 3.008, 17.13], [7.383, 6.797, 21.706], [3.609, 3.299, 23.1], [10.155, 5.046, 23.461], [8.859, 3.296, 23.089], [0.707, 4.967, 19.886], [8.451, 5.184, 14.946], [4.906, 5.05, 23.476], [10.293, 8.922, 10.791], [2.463, 5.05, 23.52], [7.152, 3.158, 18.914], [0.744, 8.671, 19.903], [6.516, 4.963, 19.845], [4.908, 8.552, 23.47], [6.269, 5.047, 21.997], [8.842, 4.482, 18.818], [2.901, 7.832, 15.022], [6.891, 2.389, 15.451], [8.885, -0.48, 19.43], [3.77, -0.172, 14.27], [2.007, 1.214, 13.172], [5.951, 7.05, 14.319], [3.602, 0.15, 15.965], [1.924, 7.102, 18.258], [3.442, 5.017, 19.941], [10.209, 6.287, 17.173], [0.684, 8.193, 15.932], [7.57, 5.863, 12.454], [0.628, 0.325, 14.934], [9.939, 5.671, 13.141], [9.338, 7.732, 14.588], [8.779, 7.643, 19.064], [5.495, 4.812, 13.634], [4.335, 8.476, 13.158], [7.096, 8.518, 12.054]]}, "run_times": ["melt and quench of 2 cells with the learned potential PET-MAD, 64 runs (164 atoms): 2,437 to 4,564 s each on 4 vCPUs (AMD EPYC, Intel Xeon).", "r²SCAN relaxation, 128 runs (164 atoms): 139 to 1,220 s each on 16 vCPUs (AMD EPYC, Intel Xeon).", "HSE06 single point, 4 runs (164 atoms): 522 to 1,167 s each on 16 vCPUs (AMD EPYC, Intel Xeon)."]}